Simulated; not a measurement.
{"formula": "FeGaAl", "space_group": "Pmmm", "property": "surface energy and work function", "of": {"face": "(0 0 1)", "termination": "half a plane of Al, with FeGa at 2.12 Å beneath it as cut"}, "method": {"name": "r²SCAN on a slab", "program": "dft", "known_error": "In our r²SCAN tests on four faces of Fe and Ni, work functions were 0.25 to 1.0 eV too low, and Fe's mean surface energy matched measurement; other magnets' are untested."}, "notes": ["The slab was started in the crystal's magnetic order, and no other was tried at the face.", "The surface stress is rough: in our test on one face of a metal, it went from 0.8 to 1.9 N/m with the mesh and the thickness.", "The moments are sizes, for each element's outermost atoms, however deep those lie. Each is within a sphere whose radius is about 0.4 of its atom's shortest bond, so a change in that bond at the face changes the value by that alone.", "The cut leaves half of one plane on each side, and a face that ends in a whole plane can have very different values.", "The cut breaks 18.3 Fe–Al (2.49 Å) and 18.3 Ga–Al (2.99 Å) bonds per nm², for the two new faces together.", "The slab is bare and stoichiometric. A learned potential (PET-OMat) chose its cut and starting positions, from which r²SCAN relaxed it. A reconstruction may have been missed, and no other thickness was tried.", "The remaining notes are on the crystal's structure and ground state.", "r²SCAN puts the magnetic metals Cr, Fe and Co too low in energy beside many of their compounds, so one that has been made can seem unstable, most of all where that element is among its competing phases.", "r²SCAN can give a metal moments that are too large, or that the real one lacks, and can choose the wrong order."], "structure": {"cell": {"a": 2.6, "b": 4.206, "c": 4.24}, "sites": [["Fe", "1a", 0, 0, 0], ["Ga", "1f", 0.5, 0.5, 0], ["Al", "1d", 0.5, 0, 0.5]], "relaxed_in": "r²SCAN", "starting_structure": "a calculated one from the Alexandria database", "slab": {"atoms": 24, "thickness_A": 17.0, "surface_cell": {"a": 2.6, "b": 8.41, "gamma": 90.0}}}, "values": {"surface_energy_J_per_m2": 1.53, "work_function_eV": 4.53, "tensile_surface_stress_averaged_over_directions_N_per_m": 1.1, "outer_atoms_move_out_from_slab_middle_A": {"Al": 0.13}, "moment_within_spheres_of_topmost_atoms_μB": {"Fe": 2.28}, "their_moment_within_spheres_in_the_crystal_μB": {"Fe": 1.92}}, "ground_state": {"method": "r²SCAN", "program": "dft", "energy_above_hull_meV_per_atom": 12, "magnetic_order": "antiferromagnetic"}, "notes_on_the_results": {"notes": ["Another cut of this face gives 1.52 J/m², as the mean of its two sides."]}, "run_times": {"this_property": ["The learned potential PET-OMat, first guess at the structure, which DFT may not use (6 atoms): 10 s on 4 vCPUs (Intel Xeon).", "The learned potential PET-OMat, screening and relaxations of candidate slabs, 3 runs (at most 96 atoms): from 44 s (1 face) to 3.3 min (13 faces) on 16 vCPUs, summing to 5.0 min.", "r²SCAN relaxation in a fixed cell, 6 runs (spin-polarised, cell with vacuum): from 34 s (24 atoms, 70 k-points, 4 steps) to 2.4 min (48 atoms, 42 k-points, 5 steps) on 16 vCPUs (AMD EPYC), summing to 7.8 min.", "r²SCAN single point, 8 runs (spin-polarised): from 18 s (6 atoms, 2,310 k-points) to 2.6 min (48 atoms, 84 k-points, cell with vacuum) on 16 vCPUs (AMD EPYC), summing to 8.8 min.", "r²SCAN single point, 3 runs (spin-polarised): from 29 s (6 atoms, 2,352 k-points) to 83 s (12 atoms, 1,344 k-points) on 4 vCPUs, summing to 2.6 min.", "Together these used 6.0 vCPU-hours.", "These runs were for 6 cuts of its faces together."]}}